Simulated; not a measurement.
{"formula": "TlHS4", "space_group": "P-1", "property": "Bader charges", "method": {"name": "r²SCAN+rVV10, with Bader's analysis of the density", "program": "our DFT code", "known_error": "In our tests on over 100 crystals, our DFT code's and VASP's mean charges of an element differed by 0.01 e in the median, and by about 0.3 e at most, in perchlorates, where our DFT code's match a calculation with all the electrons."}, "notes": ["Sites are numbered by element in the order of the structure's list, and are given only where an element's atoms differ by 0.05 e or more.", "A Bader charge is not an oxidation state: in a salt it's usually smaller, and in an alloy it also counts how the atoms share the space.", "Our own script averages the atoms' charges, and gives any maximum of the density on a bond between two like atoms of a non-metal or metalloid to those atoms.", "The values leave out spin–orbit coupling.", "The remaining notes are on the crystal's structure and ground state.", "The gap in r²SCAN+rVV10 is typically 20 to 30% too narrow, by our tests."], "caution": "The crystal's structure or ground state is in some doubt; see the notes after the results.", "structure": {"cell": {"a": 5.842, "b": 6.462, "c": 9.324, "alpha": 79.46, "beta": 77.22, "gamma": 57.38}, "sites": [["Tl", "2i", 0.2651, 0.274, 0.2931], ["H", "2i", 0.0992, 0.8444, 0.142], ["S", "2i", 0.1781, 0.1652, 0.6396], ["S", "2i", 0.3116, 0.8676, 0.0606], ["S", "2i", 0.4119, 0.3198, 0.6265], ["S", "2i", 0.3812, 0.4268, 0.828]], "relaxed_in": "r²SCAN+rVV10", "starting_structure": "a calculated one from the Alexandria database"}, "values": {"mean_charges_e": {"Tl": 0.66, "H": 0.08, "S": -0.18}, "charges_of_unlike_sites_e": {"S1": -0.48, "S2": -0.13, "S3": -0.08, "S4": -0.06}, "mean_basin_volumes_Å3": {"Tl": 31.3, "H": 5.5, "S": 26.8}}, "ground_state": {"method": "r²SCAN+rVV10", "program": "our DFT code", "energy_above_hull_meV_per_atom": 49, "magnetic_order": "none"}, "notes_on_the_results": {"notes": ["The remaining notes are on the crystal's structure and ground state.", "The crystal's relaxation moved far from the starting structure."]}, "run_times": {"this_property": ["Our DFT code, r²SCAN+rVV10 single point with Bader charges (12 atoms, 144 k-points): 12 s on 16 vCPUs (Intel Xeon)."]}}